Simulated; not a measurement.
{"formula": "Sm3AgSiS7", "space_group": "P6_3", "property": "Bader charges", "method": {"name": "r²SCAN, with Bader's analysis of the density", "program": "our DFT code", "known_error": "In our tests on ten compounds of lanthanides with 4f in the core, our DFT code's charge on the lanthanide was 0.03 to 0.08 e higher than VASP's, and no other element's differed by more."}, "notes": ["Sites are numbered by element in the order of the structure's list, and are given only where an element's atoms differ by 0.05 e or more.", "A Bader charge is not an oxidation state: in a salt it's usually smaller, and in an alloy it also counts how the atoms share the space.", "Our own script averages the atoms' charges, and gives any maximum of the density on a bond between two like atoms of a non-metal or metalloid to those atoms.", "The remaining notes are on the crystal's structure and ground state.", "Sm is calculated as trivalent, with its 4f electrons held in the core, so their moment and levels are left out. Its PAW file is pslibrary's, regenerated with an added f projector that was set by agreement with VASP.", "Sm's empty 4f level may really lie below the conduction band, and narrow the gap.", "r²SCAN puts Cu's and Ag's filled d levels too high, so such a compound's gap is typically 0.6 to 1.1 eV too narrow, and can close."], "values": {"mean_charges_e": {"Ag": 0.23, "Sm": 1.98, "Si": 2.71, "S": -1.27}, "charges_of_unlike_sites_e": {"S1": -1.38, "S2": -1.16, "S3": -1.34}, "mean_basin_volumes_Å3": {"Ag": 17.2, "Sm": 17.7, "Si": 5.4, "S": 26.0}}, "structure": {"cell": {"a": 10.209, "c": 5.711}, "sites": [["Ag", "2a", 0, 0, 0], ["Sm", "6c", 0.1243, 0.36, 0.4537], ["Si", "2b", "1/3", "2/3", 0.8632], ["S", "2b", "1/3", "2/3", 0.231], ["S", "6c", 0.093, 0.2697, 0.9703], ["S", "6c", 0.1139, 0.5898, 0.7167]], "relaxed_in": "r²SCAN", "starting_structure": "a calculated one from the Materials Project"}, "ground_state": {"method": "r²SCAN", "program": "our DFT code", "energy_above_hull_meV_per_atom": 0, "magnetic_order_without_4f_moments": "none"}, "run_times": {"this_property": ["Our DFT code, r²SCAN single point with Bader charges (24 atoms, 112 k-points): 18 s on 16 vCPUs (AMD EPYC)."]}}